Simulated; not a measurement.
{"formula": "Li2CdPuCl8", "space_group": "P2/m", "property": "effective masses", "method": {"name": "r²SCAN+rVV10 without spin–orbit coupling or phonons, as the bare bands' conductivity masses, averaged over each edge's carriers at 300 K", "program": "The DFT code and BoltzTraP2 26.3.1", "known_error": "We have no test on magnets or on bands as narrow as its electrons', whose masses depend strongly on the functional, and whose real carriers often hop as small polarons."}, "notes": ["A carrier's mass is the harmonic mean over directions.", "The distance to the next band is the least at one k-point, among the states within 0.1 eV of the edge.", "A density-of-states mass is that of one band with both spins which would hold as many carriers.", "The moments are held in their order, which a real crystal may have lost at 300 K. Another order, even of nearly the same energy, can halve or double a heavy mass.", "Values are capped at 50 mₑ. A heavier mass is only rough, and the interpolation's noise can make it far too light.", "In reality an actinide's 5f bands are much changed by spin–orbit coupling and by correlation, which are left out, so the figures for any edge that is made of them are only a rough guide.", "Coordinates of k are in the reciprocal axes of the conventional cell.", "The remaining notes are on the crystal's structure and ground state.", "A partly filled 5f shell has several states in r²SCAN, and a calculation can end in one that is up to 0.1 eV per atom above the lowest, with another gap and another ranking of the magnetic orders.", "r²SCAN puts the filled 5f levels of plutonium too high and the empty ones too low, so the real gap may be much wider than r²SCAN's, as it was by 1.5 to 2 eV in our tests of three dioxides.", "r²SCAN+rVV10 can choose the wrong magnetic order, or give one to a crystal that really has none."], "caution": "Some of these results are doubtful; see the notes after them.", "structure": {"cell": {"a": 5.909, "b": 7.881, "c": 6.167, "beta": 92.78}, "sites": [["Li", "2i", 0, 0.2234, 0], ["Cd", "1g", 0.5, 0, 0.5], ["Pu", "1h", 0.5, 0.5, 0.5], ["Cl", "2m", 0.2281, 0, 0.1735], ["Cl", "2n", 0.2256, 0.5, 0.1632], ["Cl", "4o", 0.2643, 0.2566, 0.6706]], "relaxed_in": "r²SCAN+rVV10", "starting_structure": "a calculated one from the Alexandria database"}, "values": {"electron_mass_mₑ": 6.1, "electron_masses_by_direction_mₑ": {"along [101]": 2.0, "at 2° from [10−1]": "over 50", "along b": "over 50"}, "electron_density_of_states_mass_mₑ": 9.2, "effective_density_of_conduction_states_at_300_K_per_cm3": 7e+20, "conduction_bottom_at": "zone-boundary point k = (0.5, 0.5, 0)", "distance_to_the_next_conduction_band_of_its_spin_eV": 0.05, "distance_to_the_conduction_bottom_of_the_other_spin_eV": 1.16, "hole_mass_mₑ": 2.3, "hole_masses_by_direction_mₑ": {"at 4° from [101]": 0.91, "at 7° from [10−1]": 11, "along b": 11}, "hole_density_of_states_mass_mₑ": 3.7, "effective_density_of_valence_states_at_300_K_per_cm3": 1.8e+20, "valence_top_at": "Γ", "distance_to_the_next_valence_band_of_its_spin_eV": 0.07, "distance_to_the_valence_top_of_the_other_spin_eV": 0.24}, "ground_state": {"method": "r²SCAN+rVV10", "program": "dft", "energy_above_hull_meV_per_atom": 46, "magnetic_order": "ferromagnetic", "kind_of_order_is_decided_in_this_method": false}, "notes_on_the_results": {"notes": ["Electrons, whose edge lies at the zone-boundary point k = (0.5, 0.5, 0): 2.05 mₑ along [101], 250 at 2° from [10−1] and 430 along b, with a harmonic mean of 6.06. Their density-of-states mass, that of one band with both spins which would hold as many carriers as all their valleys do, is 9.23 mₑ. At the edge's own wavevector, the next band of its spin lies 0.21 eV higher. Among the states within 0.1 eV of the edge, that vertical distance falls to about 0.05 eV. The other spin's edge lies about 1.16 eV higher.", "HSE06 puts the conduction bottom near k = (0.34, 0, 0.18), so the electrons' masses may differ from these.", "HSE06 puts the valence top near k = (0.25, 0.5, 0.28), so the holes' masses may differ from these.", "The gap of these bands, 1.06 eV, is well under HSE06's, 2.15, so their edges may be other states than the real ones, or have other shapes.", "The remaining notes are on the crystal's structure and ground state.", "The ground state's moments on plutonium are the spins alone, without the orbital moments that spin–orbit coupling brings. The real moments on plutonium, and their order, may be quite different, or they may vanish.", "The magnetic order is undecided, since the lowest states are too close to rank with confidence."]}, "run_times": {"this_property": ["r²SCAN+rVV10 single point with band energies, 6 runs (12 atoms, 144 k-points, spin-polarised): from 23 s (bands at 1 k-point) to 91 s (bands at 320 k-points) on 16 vCPUs, summing to 5.5 min.", "BoltzTraP2, band interpolation and Boltzmann transport (12 atoms, 11 bands, 591 irreducible k-points): 7 s on 4 vCPUs (Intel Xeon).", "Together these used 88 vCPU-minutes."]}}